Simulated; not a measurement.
{"formula": "ZrNb2C3", "space_group": "Immm", "property": "orbital make-up of the electronic states", "method": {"name": "r²SCAN, with Löwdin's projections of the states", "program": "our DFT code", "known_error": "In our tests on 61 crystals, our DFT code and VASP agreed within 0.05 eV on a centre and 1 point on a share nine times in ten, but another choice of orbitals often changes a share by 10 to 60% of itself, and typically moves a centre by 0.1 eV, or by 0.3 for an early metal's d and 0.7 for a metal's p."}, "notes": ["Our DFT code projects the states on free atoms' orbitals, made orthogonal by Löwdin's method, and our own script averages over energy, so counts and shares are approximate.", "A shell's centre is the mean energy of the middle 80% of its filled states, over all its element's atoms, and its marks are the means around their 10% and 90% points. Its count includes its share of the bonds, so a formally empty shell has one too.", "Energies are from the Fermi level, and states are counted down to −17 eV. A shell may have gaps between its marks, so its centre is a mean and needn't be a level. Weight in a distant band can pull a mark far out, and the centre too.", "Densities of states are of both spins, and are converged to about 5%, except beside narrow peaks and in dips. Those at the Fermi level are averaged over about 0.1 eV, so beside a steep edge they take in its tail.", "The rest of the states lies in shells that aren't named, such as most elements' outer s, or in no orbital, as between the atoms. Most metals' empty p shells aren't projected on, so their neighbours' counts and shares take in part of that weight."], "structure": {"cell": {"a": 3.217, "b": 4.556, "c": 9.652}, "sites": [["Zr", "2a", 0, 0, 0], ["Nb", "4i", 0, 0, 0.3347], ["C", "2d", 0.5, 0, 0.5], ["C", "4j", 0.5, 0, 0.1712]], "relaxed_in": "r²SCAN", "starting_structure": "a calculated one from the Alexandria database"}, "values": {"filled_shells": {"Zr 4d": {"electrons_per_atom": 2.8, "centre_eV": null, "lower_mark_eV": null, "upper_mark_eV": -1.7}, "Nb 4d": {"electrons_per_atom": 3.8, "centre_eV": null, "lower_mark_eV": null, "upper_mark_eV": -1.2}, "C 2p": {"electrons_per_atom": 3.3, "centre_eV": -4.03, "lower_mark_eV": -5.8, "upper_mark_eV": -1.7}}, "states_at_the_fermi_level_per_eV_per_atom": 0.31, "mean_states_per_eV_per_atom_in_ranges_from_the_fermi_level": {"−1.5 to 0 eV": 0.23, "−0.3 to 0 eV": 0.28, "0 to 0.3 eV": 0.33, "0 to 1.5 eV": 0.42}, "shares_at_the_fermi_level_percent": {"Nb 4d": 53, "C 2p": 28, "Zr 4d": 15, "the rest": 4}, "states_at_the_fermi_level_per_eV_per_atom_of_its_element": {"Zr 4d": 0.28, "Nb 4d": 0.49, "C 2p": 0.17}}, "ground_state": {"method": "r²SCAN", "program": "our DFT code", "energy_above_hull_meV_per_atom": 16, "magnetic_order": "none"}, "notes_on_the_results": {"notes": ["Part of Zr 4d lies far down, among the s bands, which pull its lower mark down to −10.7 eV, and can pull its centre too, which comes out at −4.50 eV, so neither is given as a value.", "Part of Nb 4d lies far down, among the s bands, which pull its lower mark down to −9.8 eV, and can pull its centre too, which comes out at −4.38 eV, so neither is given as a value.", "Within 1.5 eV of the Fermi level the density of states, per eV and atom and averaged over about 0.1 eV, is highest (0.57) at the upper end of that range. Within 1.5 eV of the Fermi level it is lowest (0.13) at the lower end of that range."]}, "run_times": {"this_property": ["Our DFT code, r²SCAN single point with density of states (6 atoms, 12×12×12 k-mesh, 21×21×21 k-mesh for the density of states): 19 s on 16 vCPUs (AMD EPYC)."]}}